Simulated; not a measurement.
{"fragment": "AlH(CH3)2", "formula": "AlC2H7", "covered_by": "Me-amd*, 4 in the cell, or 2.5 a nm²", "abbreviations": {"Me-amd": "N,N'-dimethylacetamidinate, C4H9N2"}, "face": "RuAl(100)", "about": "Part of a network of reactions for the thermal atomic layer deposition of RuAl on itself. The slab was cut from the crystal at rev-vdW-DF2's lattice (a = 2.993 Å), and is 8.8 Å thick, with its lowest 57% of atoms held and Al outermost. In rev-vdW-DF2 it had the lowest surface energy of 8 endings of 5 low-index faces that aren't polar, each in its smallest cell, at chemical potentials midway between those of the film's equilibria with its two neighbouring solids. In rev-vdW-DF2's tests of this slab with Cl, CO and an adatom, a finer k-mesh than the energies' moved an energy of adsorption by up to 0.02 eV (0.9%), a wider cell (where the site was the same) by 0.02 eV (0.9%), and more held layers by 0.02 eV (1.2%), where the percentages are of those energies' mean size.", "method": "Plane-wave PAW DFT in our DFT code. rev-vdW-DF2 made the structures and vibrations, from starts that learned potentials proposed, and r²SCAN+rVV10, optB88-vdW and RPBE are single points on those structures. optB88-vdW is close kin to rev-vdW-DF2, so their agreement shows little. RPBE has no dispersion, so it binds large fragments too weakly, to the slab and to each other. A star marks what is adsorbed. Energies are electronic, with no zero-point energy unless they say so. PET-MAD ran with D3 dispersion. The slab is Al72Ru54, with its lowest 72 atoms held, in a cell of 1.61 nm² by 30 Å, with a dipole correction. Its k-mesh is 2×2 shifted for structures and 3×3 for energies, which are extrapolated from a Gaussian smearing of 0.2 eV. Each energy had a search for lower electronic states. rev-vdW-DF2's also tested for a magnet, and the other methods have spin only where it found one. In a bond or a structure the slab's atoms are marked (s) and the layer's (l), and z is from the slab's highest atom under the layer alone. Atoms count as bonded within 1.22 times the sum of their covalent radii plus 0.1 Å, and hollows of different stacking aren't told apart. Wavenumbers are with the slab held still, so by the reduced mass the stretch of a bond to one of its atoms is too low, by up to about half where that atom is much the lighter. The layer is held still too, so the stretch of a heavy atom's bond to one of its light atoms can be several times too low. The layer's copies are spectators, and whatever the equation names is added to them. Every structure has that same count, which stay whole on the slab but are arranged anew, and its energy is taken against the layer alone, as its own search arranged it, which needn't be the lowest way. What is added can squeeze the spectators into the rest of a small cell, which can cost more than on a wide face at this coverage. Only a metal atom that is added, bare or in a complex, may bond to spectators, and not if one of its ligands is their like. Any other bond to one counts as another species, and so as another step. Whether such a layer would form, or last at a process's temperature, isn't tested here.", "the_layer_alone_in_rev-vdW-DF2": {"copies_by_their_bonds": {"N to 1 Al (×2)": 4}}, "known_errors": ["Against 9 binding energies of H, O and small molecules on Ru, Rh and Ir, derived from measurements, the mean absolute error was 0.33 eV (29% of the mean size) in rev-vdW-DF2, 0.49 (43%) in r²SCAN+rVV10, 0.33 (29%) in optB88-vdW and 0.29 (25%) in RPBE. In rev-vdW-DF2, all of them were too strong. RPBE's error is mostly that of NH₃ and two alkanes, which it binds too weakly or not at all. In rev-vdW-DF2, 7 differences between them of over 0.2 eV (0.61 on average) were 25% off, and 100% had the right sign. So rev-vdW-DF2 missed our pass mark (0.2 eV and 25%, with differences under 50% off and 85% right in sign). Trends between faces are barely tested. No measured case had a halogen, a precursor or a large ligand, or was on Mo or a compound.", "In all 26 whole reactions that were checked against tabulated enthalpies (of metal halides, carbonyls and RuO₄), all four methods put the way from the gaseous precursor to the film too far uphill, by a mean 1.6 to 1.9 eV a molecule (47% to 57% of the mean size). Their spread doesn't show this error, and how it's shared among the steps is unknown.", "That check is of clean faces. Among spectators only two values were checked, water's binding among O on Ru and CO's barrier to burning among O on Rh (with 0.44 of a layer, against the measured 0.5), and the mean absolute error was 0.18 eV (20% of the mean size) in rev-vdW-DF2, 0.33 (37%) in r²SCAN+rVV10, 0.18 (21%) in optB88-vdW and 0.27 (30%) in RPBE. These are too few for a pass.", "A lower arrangement may exist. A fragment that is no step's reactant has seldom had such a start.", "Of 161 random states and tops on covered faces, a search twice as long from another seed found one lower by over 0.1 eV for 29 (18%), by 1.12 eV at most, and only a higher one for 25. It found one for 1 of the 2 that had none.", "In 14 random cases with no spin in the narrower cells, VASP's r²SCAN+rVV10 gave the saddles' heights over their two ends within 0.008 eV of this program's on average (1.0% of their mean size), and 0.04 eV at worst."], "search": "The learned potential PET-MAD relaxed 56 starts, and then 32 changes to the lowest. The starts brought the free molecule down onto the layer or into a hole in it, or took its poses from the clean face, so a lower form may lie behind a barrier. Another learned potential relaxed the lowest again. DFT relaxed 5 of the proposed structures.", "reaction": "AlH(CH3)2(g) → AlH(CH3)2*", "its_energy_eV": {"covered": {"rev-vdW-DF2": -1.72, "r²SCAN+rVV10": -2.02, "optB88-vdW": -1.79, "RPBE": -0.18, "range": "1.84 eV, 129% of their mean size (0.30 eV without RPBE)", "signs": "agree"}, "clean": {"rev-vdW-DF2": -1.99, "r²SCAN+rVV10": -2.23, "optB88-vdW": -1.97, "RPBE": -1.28}}, "rise_from_the_clean_face_eV": {"rev-vdW-DF2": 0.27, "r²SCAN+rVV10": 0.22, "optB88-vdW": 0.19, "RPBE": 1.1, "range": "0.91 eV, 204% of their mean size (0.08 eV without RPBE)", "signs": "agree"}, "entrance": "PET-MAD pressed the molecule through the layer onto the slab and lifted it off in several ways, and DFT relaxed only the highest point of the lowest one or two, with the height of its centre held and springs that keep its bonds from stretching far, which can raise it. A point whose layer then moved by over 0.8 Å is passed over, so the easiest way in may be lower. It lay 6.3 Å from the slab, and at -0.12 eV against the free molecule in rev-vdW-DF2. So no clear barrier over the gas was seen, but the potential may hide one further in. The layer moved by up to 0.3 Å in that relaxation, so a point further in may lie higher.", "in_rev-vdW-DF2": {"bonded": "Al to 4 Al and 1 Ru; C to 1 Al; H to 1 Al", "bonded_on_the_clean_face": "Al to 4 Al and 1 Ru; C to 1 Al; H to 1 Al", "bonds_to_the_slab_Å": {"Al1–Al(s)": [2.59, 2.63, 2.96, 3.02], "Al1–Ru(s)": [2.61], "C6–Al(s)": [2.38], "H10–Al(s)": [1.76]}, "own_bonds_Å": {"Al1–C2": 2.0, "Al1–C6": 2.09, "Al1–H10": 1.77}, "bader_charge_e": -0.39, "bader_charges_e": {"Al1": 2.06, "C2": -0.67, "C6": -0.81}, "work_function_eV": {"the_layer_alone": 2.05, "with_it": 2.27}, "wavenumbers_cm-1": "105 132 144 163 186 199 241 269 285 486 550 586 614 631 688 719 1152 1193 1216 1308 1380 1391 1401 1413 2911 2912 2969 2980 3000 3008", "to_the_nearest_spectators_Å": ["H9–H(l) 2.06", "H4–H(l) 2.29", "Al1–H(l) 3.21"], "structure_Å": "Al1 0.00 0.00 1.50; C2 -0.75 -0.99 3.07; H3 -0.87 -2.07 2.94; H4 -1.75 -0.58 3.31; H5 -0.10 -0.82 3.95; C6 0.00 1.93 2.30; H7 -0.89 2.02 2.95; H8 0.88 1.72 2.94; H9 0.21 2.94 1.92; H10 1.76 -0.20 1.66; Ru(s) -0.24 -0.15 -1.10; Al(s) 2.05 -0.20 -0.07; Al(s) -2.49 -0.17 -0.19; Al(s) -0.29 -2.40 -0.21; Al(s) -0.26 2.10 -0.06; H(l) -0.96 4.61 2.20; H(l) -3.36 -2.18 3.61; H(l) -2.86 1.32 2.09"}, "notes": ["Some of the clean face's values are from a cell of another width."], "run_times": ["a search for a fragment's layers with the learned potential PET-MAD (246 atoms): 6,100 s on 16 vCPUs (AMD EPYC).", "anneals by molecular dynamics, and relaxations with a learned potential, and not DFT (186 atoms): 142 s on one shared H100.", "relaxations with a learned potential, and not DFT, 2 runs (186 to 196 atoms): 1 to 2 s each on one shared H100.", "rev-vdW-DF2 relaxation of a slab in our DFT code, 9 runs (186 to 196 atoms): 242 to 1,571 s each on 16 vCPUs (AMD EPYC, Intel Xeon).", "rev-vdW-DF2 single point on a slab in our DFT code, with a search for lower electronic states, 4 runs (186 to 196 atoms): 66 to 698 s each on 16 vCPUs (AMD EPYC, Intel Xeon).", "a search for a fragment's poses with the learned potential PET-MAD (136 atoms): 1,390 s on 16 vCPUs (Intel Xeon).", "a search for a fragment's poses among spectators with the learned potential PET-MAD (196 atoms): 2,741 s on 16 vCPUs (Intel Xeon).", "r²SCAN+rVV10 single point on a slab in our DFT code, with a search for lower electronic states, 4 runs (186 to 196 atoms): 369 to 806 s each on 16 vCPUs (AMD EPYC, Intel Xeon).", "optB88-vdW single point on a slab in our DFT code, with a search for lower electronic states, 4 runs (186 to 196 atoms): 87 to 393 s each on 16 vCPUs (AMD EPYC, Intel Xeon).", "RPBE single point on a slab in our DFT code, with a search for lower electronic states, 4 runs (186 to 196 atoms): 75 to 151 s each on 16 vCPUs (AMD EPYC, Intel Xeon).", "rev-vdW-DF2 force constants of an adsorbate by finite differences in our DFT code, 2 runs (196 atoms): 2,693 to 3,373 s each on 16 vCPUs (Intel Xeon).", "rev-vdW-DF2 relaxation with a molecule's height held in our DFT code, with the learned potential PET-MAD choosing the steps, 2 runs (196 atoms): 107 to 129 s each on 16 vCPUs (AMD EPYC).", "a run of our DFT code that needed more memory, 2 runs (186 to 196 atoms): 412 to 984 s each on 16 vCPUs (AMD EPYC, Intel Xeon).", "rev-vdW-DF2 single point on a slab in our DFT code, with a search for lower electronic states, 2 runs (186 to 196 atoms): 197 to 247 s each on 32 vCPUs (AMD EPYC)."]}